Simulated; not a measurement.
{"title": "The binding of Ag–C pairs in Cu", "host": {"structure": "face-centred cubic", "space_group": "Fm-3m (225)", "sites_in_the_supercell": 108, "its_shortest_side_Å": 10.7}, "method": "Plane-wave PAW DFT in VASP 6.6.1, at 0 K and with no zero-point energy, in one periodic supercell of the ideal crystal. The learned potential PET-MAD proposed starts, and r²SCAN relaxed them. PBEsol and RPBE are single points on those structures, scaled to each one's own volume, and might themselves prefer others. All three share r²SCAN's corrections for a denser k-mesh and for elastic images. Relaxations were at a fixed lattice, at 420 eV on a 2×2×2 shifted mesh. The pairs' began shaken, and any symmetry that they nearly ended with was then made exact. The guests' values are from final single points at 500 eV, on a 4×4×4 shifted mesh, with Gaussian smearing of 0.2 eV extrapolated to none. The denser mesh is 6×6×6 shifted, with r²SCAN's density held, so VASP warns of its stress and forces, which aren't used. The potential relaxed 33 placings of the pair, and r²SCAN 3 of those: the nearest few, and the potential's lowest. So a lower form, or a bound one further apart, can have been missed. Sites are compared without the correction for images, with a replaced atom going to the bulk. No run with a guest had spin.", "definitions": "A binding energy is the total energy of the two lone guests' cells, less that of the pair's cell and the perfect one, so it's positive where they attract. It's corrected for each cell's elastic energy with its periodic images, by point dipoles in an anisotropic continuum, from r²SCAN's stresses and stiffness in all three methods. Each guest is on the site that r²SCAN found lowest for it alone, of those listed as tried, and may shift in a pair. Only the lowest place of each sort is given, and another, such as a second kind of void, can lie within 0.03 eV. The host lacks only the atoms that the guests replace. No further vacancy, antisite or third guest takes part, and nothing precipitates, though any of those may lie far lower. Spins are collinear, with no spin–orbit coupling. A relaxation volume is that by which the free crystal would swell, and a moment is that in the atom's own sphere. A guest's neighbours are the host's atoms up to 0.35 Å beyond its nearest. A lone guest's offset of under 0.1 Å from its site may only be left from a shaken start.", "lab_check": "Pairs of a substitutional and an interstitial guest missed our mark against measurements. For O with Ti, V and Ta in Nb, r²SCAN binds too weakly by 0.19, 0.14 and 0.24 eV (27, 25 and 80%), so its mean error is 37% of their mean binding, where the mark was 30%. The signs and the order are right. Those measurements (Lauf and Altstetter, Acta Metall. 27, 1979) rest on a model of trapping in alloys of a few per cent. No other host, and no interstitial but O, was checked.", "known_errors": "The cell's size is probably the largest error. Going from 108 to 256 atoms moved r²SCAN's binding energy of the closest pair by 0.004 eV (2%) for Al–Al in Cu and 0.005 (10%) for Cu–Cu in Al, but by 0.08 (48%) for Ti–O in Al, whose greatest fell by 0.06 (60%). So one of under about 0.1 eV may be the cell's, even where the methods agree. Relaxing at the coarser settings can leave 0.02 eV, which is 20% of a weak binding of 0.1 eV. In five cases, denser meshes moved r²SCAN's by up to 0.024 eV (at most 14% of a case's largest), and the other two methods', with the shared correction, by up to 0.04 (at most 42%). In two, a higher cutoff with harder datasets moved them by up to 0.008 eV (5%). Those tests moved a lone guest's relaxation volume by up to 1.3 Å³ (20%). A harder search with the same potential, from another seed, found no lower pair in 6 of 6 cases. All these tests were in Al or Cu, but for one of the self-consistent mesh in Mo. Halving the smearing moves a binding energy by 0.005 eV on average (5% of a weak one), and by up to 0.025. No second code has repeated these values.", "host's_volume_per_atom_Å³": {"r²SCAN": 11.39, "PBEsol": 11.31, "RPBE": 12.41}, "lone_guests_in_r²SCAN": {"Ag": {"site": "in place of Cu", "neighbours_Å": "12 Cu at 2.59", "off_its_site_Å": 0.0, "Bader_charge": -0.17, "relaxation_volume_Å³": 6.6, "principal_elastic_dipoles_eV": [6.7, 6.7, 6.7]}, "C": {"site": "between the sites", "other_sites_tried_eV_above_it": {"off-centre in a vacancy of Cu": 0.98}, "neighbours_Å": "6 Cu at 1.91", "Bader_charge": -0.93, "relaxation_volume_Å³": 9.6, "principal_elastic_dipoles_eV": [9.8, 9.8, 9.8]}}, "pairs": [{"distance_Å": 2.16, "binding_energy_eV": {"r²SCAN": -0.456, "PBEsol": -0.446, "RPBE": -0.398}, "of_which_the_corrections_eV": {"for_images": 0.031, "to_the_densest_mesh": -0.003}, "r²SCAN": {"shared_neighbours": 4, "change_in_relaxation_volume_Å³": 0.5, "host's_largest_move_Å": 0.28, "Ag": {"neighbours_Å": "4 Cu at 2.54, 4 Cu at 2.62, 4 Cu at 2.73", "off_its_site_Å": 0.16, "Bader_charge": -0.04}, "C": {"neighbours_Å": "1 Cu at 1.85, 4 Cu at 1.91", "Bader_charge": -0.88}}}, {"distance_Å": 3.06, "binding_energy_eV": {"r²SCAN": 0.09, "PBEsol": 0.081, "RPBE": 0.07}, "of_which_the_corrections_eV": {"for_images": 0.025, "to_the_densest_mesh": 0.0}, "r²SCAN": {"shared_neighbours": 3, "change_in_relaxation_volume_Å³": -0.3, "host's_largest_move_Å": 0.16, "Ag": {"neighbours_Å": "3 Cu at 2.59, 6 Cu at 2.61, 3 Cu at 2.62", "off_its_site_Å": 0.0, "Bader_charge": -0.13}, "C": {"neighbours_Å": "3 Cu at 1.91, 3 Cu at 1.92", "Bader_charge": -0.93}}}, {"distance_Å": 4.04, "binding_energy_eV": {"r²SCAN": 0.008, "PBEsol": 0.008, "RPBE": 0.012}, "of_which_the_corrections_eV": {"for_images": 0.023, "to_the_densest_mesh": 0.0}, "r²SCAN": {"shared_neighbours": 1, "host's_largest_move_Å": 0.14, "Ag": {"neighbours_Å": "1 Cu at 2.55, 1 Cu at 2.58, 5 Cu at 2.59, 3 Cu at 2.60, 2 Cu at 2.61", "off_its_site_Å": 0.02, "Bader_charge": -0.18}, "C": {"neighbours_Å": "3 Cu at 1.90, 2 Cu at 1.91, 1 Cu at 1.92", "Bader_charge": -0.93}}}], "greatest_binding_energy_of_these_eV": {"r²SCAN": 0.09, "PBEsol": 0.081, "RPBE": 0.07}, "the_methods'_agreement": {"the_closest_form": "repels in r²SCAN, PBEsol and RPBE", "each_method's_lowest_form": "attracts in r²SCAN, PBEsol and RPBE", "methods_that_prefer_another_form_than_r²SCAN's_by_over_0.02_eV": "none"}, "pairing_constant": {"about": "The number of pairs over the product of the lone guests' numbers, all three counted per host atom, in a dilute solution at equilibrium. It's summed over the listed forms that bind, each by its number of orientations, and has no vibrational or magnetic entropy, so it's good only to an order of magnitude at best. It's less sure where a lone guest rattles on its site, as F does in Cu, whose 24 orientations could as well count as one. The guests may not move fast enough to reach it.", "log10_at_100_°C": {"r²SCAN": 2.2, "PBEsol": 2.1, "RPBE": 2.0}, "log10_at_400_°C": {"r²SCAN": 1.8, "PBEsol": 1.8, "RPBE": 1.8}}, "atoms_near_r²SCAN's_lowest_pair_Å": "Ag 0.00 0.00 0.00; C 1.77 -1.77 1.77; Cu 1.85 0.14 1.85; Cu 1.85 -1.85 -0.14; Cu -0.14 -1.85 1.85; Cu 1.79 -3.69 1.79; Cu 1.79 -1.79 3.69; Cu 3.69 -1.79 1.79; Cu -1.83 1.83 0.00; Cu -1.83 0.00 -1.83; Cu 0.00 1.83 -1.83; Cu 1.83 1.85 -0.02; Cu -1.85 0.02 1.83; Cu -0.02 1.85 1.83; Cu 1.83 0.02 -1.85; Cu -1.85 -1.83 -0.02; Cu -0.02 -1.83 -1.85; Cu -0.02 0.02 3.59; Cu 3.59 0.02 -0.02; Cu -0.02 -3.59 -0.02; Cu 3.61 0.02 3.61; Cu -0.02 -3.61 3.61; Cu 3.61 -3.61 -0.02; Cu 3.60 -3.60 3.60", "run_times": ["a reference's energy against its size, by r²SCAN in VASP (1 atoms): 138 s on 32 vCPUs (AMD EPYC).", "a reference's energy against its size, by PBEsol in VASP (1 atoms): 50 s on 32 vCPUs (AMD EPYC).", "a reference's energy against its size, by RPBE in VASP (1 atoms): 55 s on 32 vCPUs (AMD EPYC).", "a relaxation by r²SCAN at the quick settings, in VASP, 9 runs (108 to 109 atoms): 539 to 3,110 s each on 32 vCPUs (AMD EPYC, Intel Xeon).", "the strained host, for its stiffness, by r²SCAN in VASP, 6 runs (1 atoms): 391 to 592 s each on 32 vCPUs (AMD EPYC).", "tests of the perfect cell for a distortion and a moment, by r²SCAN in VASP (108 atoms): 4,659 s on 32 vCPUs (AMD EPYC).", "a single point by r²SCAN at the final settings, and on a denser mesh with its density held, in VASP, 7 runs (108 to 109 atoms): 1,331 to 5,363 s each on 32 vCPUs (AMD EPYC, Intel Xeon).", "a search with the learned potential PET-MAD, 6 runs: 56 to 161 s each on 8 vCPUs (AMD EPYC, Intel Xeon).", "a single point by PBEsol at the final settings, in VASP, 6 runs (108 to 109 atoms): 366 to 1,459 s each on 32 vCPUs (AMD EPYC, Intel Xeon).", "a single point by RPBE at the final settings, in VASP, 6 runs (108 to 109 atoms): 449 to 1,791 s each on 32 vCPUs (AMD EPYC, Intel Xeon)."]}